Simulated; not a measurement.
{"formula": "Zn2CoF6", "space_group": "R3", "property": "magnetic ground state among collinear orders", "method": {"name": "r²SCAN+U (U = 2.3 eV on Co)", "program": "dft", "known_error": "On oxides and halides with a U in our tests, it told rightly whether a magnet has a net moment or is an antiferromagnet in 158 of 184, missed measured ordered moments by 0.3 μB on average, and gave an order to 10 of 11 that really have none. Its competing phases and elements may have used one too. Put on one zero, their energies agreed within 0.13 meV per atom in nine of ten, but about one magnetic run in fifty ended in another state."}, "notes": ["The moments are spins alone, and a site's is that within a sphere whose radius is about 0.4 of its atom's shortest bond.", "A label such as F2 counts that element's sites, in the structure's order.", "In our tests on five chlorides and bromides, the gap in r²SCAN with a U was up to 1.5 eV too narrow. We have tested no fluoride, whose gap may be several eV too narrow."], "caution": "Some of these results are doubtful; see the notes after them.", "structure": {"cell": {"a": 5.242, "c": 14.018}, "sites": [["Zn", "3a", 0, 0, 0], ["Zn", "3a", 0, 0, 0.2005], ["Co", "3a", 0, 0, 0.5038], ["F", "9b", 0.0005, 0.3474, 0.258], ["F", "9b", 0.0256, 0.6291, 0.7664]], "relaxed_in": "r²SCAN+U (U = 2.3 eV on Co)", "starting_structure": "a calculated one from the Alexandria database"}, "values": {"magnetic_order": "antiferromagnetic", "kind_of_order_is_decided_in_this_method": false, "net_moment_μB_per_formula_unit": 0.0, "site_moments_μB": {"Co": [2.63, -2.63], "F2": [0.03, -0.03]}, "list_of_orders": [{"order": "the ground state's order (spins opposed in 2/3 of the Co–Co pairs at 5.24 Å and 2/3 at 5.57 Å)", "energy_meV_per_magnetic_atom": -0.4}, {"order": "spins opposed in 2/3 of the Co–Co pairs at 5.24 Å and 1/3 at 5.57 Å", "energy_meV_per_magnetic_atom": -0.3}, {"order": "spins opposed in none of the Co–Co pairs at 5.24 Å and all at 5.57 Å", "energy_meV_per_magnetic_atom": -0.3}, {"order": "parallel spins", "energy_meV_per_magnetic_atom": 0}]}, "ground_state": {"method": "r²SCAN+U", "program": "dft", "energy_above_hull_meV_per_atom": 72}, "notes_on_the_results": {"notes": ["By their coarse meshes of k-points, the list's energies can be several meV off.", "The lowest orders that were compared lie within 1 meV per magnetic atom of each other, so in this method the crystal would order only below about 10 K, if at all, unless other pairs of spins couple more strongly.", "The magnetic order is undecided, since the lowest states are too close to rank with confidence. One of them has a net moment of 3.0 μB per formula unit, and the values are for another. Spins are opposed in 2/3 of the Co–Co pairs at 5.24 Å and in 2/3 at 5.57 Å. The spins form alternating (012) layers, 3.8 Å apart.", "This is the lowest state found from five collinear starts. The list's distances and energies, per Co, are from rougher runs with fewer k-points, on the structure relaxed from parallel spins. With the full k-points, and relaxed only where that promised a gain, this state lies 0.4 meV per Co below parallel spins. Relaxing this order promised next to no gain, so its structure is the one to which the parallel start relaxed. The gap depends on the order: in r²SCAN+U and on the same k-points, another state, with a net moment of 3.0 μB per formula unit, has a gap that is 0.08 eV narrower. The list leaves out the state without moments, which lies at +2954.", "The electrons with a U may settle in several states, and this is the lowest that a search found in this cell."]}}